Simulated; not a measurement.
{"formula": "Ni3Rh4Si", "space_group": "I4/mmm", "property": "magnetic ground state among collinear orders", "method": {"name": "r²SCAN", "program": "dft", "known_error": "On metals of V to Ni other than oxides and halides in our tests, it told rightly whether a magnet has a net moment or is an antiferromagnet in 82 of 96, made strong magnets' net moments 14% too large on average, and gave moments to 13 of 22 that have no magnetic order. Its competing phases and elements may have used any of our builds. Put on one zero, their energies agreed within 0.13 meV per atom in nine of ten, but about one magnetic run in fifty ended in another state."}, "notes": ["The moments are spins alone, and a site's is that within a sphere whose radius is about 0.4 of its atom's shortest bond.", "A label such as Ni1 counts that element's sites, in the structure's order.", "Moments that are too large can reverse the polarisation's sign, as they do in iron.", "In our tests r²SCAN made most magnetic metals' net moments too large, a few by over half. A weak moment can be several times too large, and even a large one may not be real."], "caution": "Some of these results are doubtful; see the notes after them.", "values": {"magnetic_order": "ferrimagnetic", "kind_of_order_is_decided_in_this_method": false, "net_moment_μB_per_formula_unit": 2.22, "magnetisation_T": 0.26, "site_moments_μB": {"Ni1": -0.73, "Ni2": 1.04, "Rh": 0.24}, "spin_polarisation_at_fermi_level_percent": -9, "list_of_orders": [{"order": "the ground state's order (spins opposed in all of the Ni1–Rh pairs at 2.49 Å, none of the Ni2–Rh pairs at 2.55 Å, none at 2.59 Å, none of the Ni2–Ni2 pairs at 2.83 Å and all of the Ni1–Ni2 pairs at 3.05 Å)", "energy_meV_per_magnetic_atom": 0}, {"order": "spins opposed in all of the Ni2–Ni2 pairs at 2.83 Å and all of the Ni1–Ni2 pairs at 3.05 Å (0.1 μB on Rh)", "energy_meV_per_magnetic_atom": 2.5}, {"order": "spins opposed in half of the Ni2–Ni2 pairs at 2.83 Å and none of the Ni1–Ni2 pairs at 3.05 Å (no moment on Rh)", "energy_meV_per_magnetic_atom": 15.1}]}, "structure": {"cell": {"a": 4.007, "c": 12.357}, "sites": [["Ni", "2a", 0, 0, 0], ["Ni", "4e", 0, 0, 0.2471], ["Rh", "8g", 0, 0.5, 0.1197], ["Si", "2b", 0, 0, 0.5]], "relaxed_in": "r²SCAN", "starting_structure": "a calculated one from the Alexandria database"}, "ground_state": {"method": "r²SCAN", "program": "dft", "energy_above_hull_meV_per_atom": 68}, "notes_on_the_results": {"notes": ["By their coarse meshes of k-points, the list's energies can be several meV off.", "The polarisation is averaged over about 0.1 eV, and is negative since it favours the minority spin.", "The magnetic order is undecided, since the lowest states are too close to rank with confidence. One of them has opposed spins and no net moment, and the values are for another. Spins are parallel out to 2.83 Å, and opposed in all of the Ni1–Ni2 pairs at 3.05 Å and in none of the Ni1–Ni1 pairs at 4.01 Å.", "This is the lowest state found from 16 collinear starts. The list's distances and energies, per Ni, are from rougher runs with fewer k-points, on the structure relaxed from parallel spins. Some spins of a parallel start turned over by themselves, so there is no relaxed parallel state to compare with. The list leaves out further states, from +25 up."]}}